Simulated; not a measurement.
{"formula": "Mg6Ag5Sn", "space_group": "Immm", "property": "electric field gradients and quadrupole couplings", "method": {"name": "r²SCAN", "program": "dft", "known_error": "In our tests on 74 crystals, 83 quadrupole couplings of various elements lay typically 10% from the measured ones, and within 25% four times in five, though small ones can be far off."}, "notes": ["The gradients are for atoms at rest. Vzz is the tensor's principal value of largest size. A coupling is the size of eQVzz/h, for the isotope's tabulated quadrupole moment Q (Stone, IAEA, INDC(NDS)-0833, 2021). A site's number counts its element's sites in the structure's order.", "Spin–orbit coupling is left out, which can move the gradients at and beside Sn. In our tests it moved some heavy elements' by next to nothing, and Bi's in Bi₂Se₃ by over half."], "caution": "Some of these results are doubtful; see the notes after them.", "structure": {"cell": {"a": 4.645, "b": 6.942, "c": 14.007}, "sites": [["Mg", "4g", 0, 0.2318, 0], ["Mg", "8l", 0, 0.2586, 0.328], ["Ag", "2b", 0, 0.5, 0.5], ["Ag", "4i", 0, 0, 0.1668], ["Ag", "4j", 0.5, 0, 0.3357], ["Sn", "2c", 0.5, 0.5, 0]], "relaxed_in": "r²SCAN", "starting_structure": "a calculated one from the Alexandria database"}, "values": {"sites": {"Mg1": {"Vzz_1e21_V_per_m2": -0.3, "asymmetry": 0.59, "Vzz_axis": "along c", "isotope": "25Mg", "quadrupole_coupling_size_MHz": 1.43, "highest_NQR_line_MHz": 0.405}, "Mg2": {"Vzz_1e21_V_per_m2": 0.29, "asymmetry": 0.05, "Vzz_axis": "at 13° to its shortest bond (to Ag)", "isotope": "25Mg", "quadrupole_coupling_size_MHz": 1.38, "highest_NQR_line_MHz": 0.414}, "Ag1": {"Vzz_1e21_V_per_m2": 4.27, "asymmetry": 0.69}, "Ag2": {"Vzz_1e21_V_per_m2": null}, "Ag3": {"Vzz_1e21_V_per_m2": null}, "Sn": {"Vzz_1e21_V_per_m2": null}}}, "ground_state": {"method": "r²SCAN", "program": "dft", "energy_above_hull_meV_per_atom": 28, "magnetic_order": "none"}, "notes_on_the_results": {"notes": ["In 10²¹ V/m², Vzz comes out as −0.74 (asymmetry 0.15) at Ag2, −0.99 (asymmetry 0.90) at Ag3 and −1.95 (asymmetry 0.30) at Sn. That isn't given as a value, since it changes much with the k-points.", "At Mg1, a coarser mesh of k-points changes the gradient by 10%.", "At Mg2, a coarser mesh of k-points changes the gradient by 10%.", "At Ag1, a coarser mesh of k-points may change the gradient by up to a quarter, or by 0.04 × 10²¹ V/m² where it is small.", "Where the asymmetry is near 1, Vzz's sign and axis say little."]}, "run_times": {"this_property": ["r²SCAN single point with electric field gradients, 2 runs (12 atoms): 8 s (432 k-points) and 19 s (960 k-points) on 16 vCPUs (AMD EPYC)."]}}